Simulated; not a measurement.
{"formula": "MgGaAlTe4", "space_group": "I-4", "property": "Bader charges", "method": {"name": "r²SCAN+rVV10, with Bader's analysis of the density", "program": "our DFT code", "known_error": "In our tests on over 100 crystals, our DFT code's and VASP's mean charges of an element differed by 0.01 e in the median, and by about 0.3 e at most, in perchlorates, where our DFT code's match a calculation with all the electrons."}, "notes": ["A Bader charge is not an oxidation state: in a salt it's usually smaller, and in an alloy it also counts how the atoms share the space.", "Our own script averages the atoms' charges, and gives any maximum of the density on a bond between two like atoms of a non-metal or metalloid to those atoms.", "The values leave out spin–orbit coupling.", "The remaining notes are on the crystal's structure and ground state.", "The gap in r²SCAN+rVV10 is typically 20 to 30% too narrow, by our tests.", "With spin–orbit coupling a gap in r²SCAN+rVV10 is usually too narrow, so it needn't be nearer the real one than the gap without."], "values": {"mean_charges_e": {"Mg": 1.59, "Ga": 0.71, "Al": 1.98, "Te": -1.07}, "mean_basin_volumes_Å3": {"Mg": 7.7, "Ga": 18.0, "Al": 8.6, "Te": 47.4}}, "structure": {"cell": {"a": 6.186, "c": 11.712}, "sites": [["Mg", "2a", 0, 0, 0], ["Ga", "2b", 0, 0, 0.5], ["Al", "2c", 0, 0.5, 0.25], ["Te", "8g", 0.2284, 0.2477, 0.637]], "relaxed_in": "r²SCAN+rVV10", "starting_structure": "a calculated one, made by putting other elements into a structure from the Materials Project or the Crystallography Open Database and relaxing it with the learned potential PET-OMat"}, "ground_state": {"method": "r²SCAN+rVV10", "program": "our DFT code", "energy_above_hull_meV_per_atom": 0, "magnetic_order": "none"}, "run_times": {"this_property": ["Our DFT code, r²SCAN+rVV10 single point with Bader charges (7 atoms, 200 k-points): 49 s on 4 vCPUs (AMD EPYC)."]}}